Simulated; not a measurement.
{"formula": "(NH4)3Fe(PO3F)2F2", "space_group": "P2_1/m", "property": "phonon spectrum", "method": {"name": "harmonic phonons by finite displacements in r²SCAN+U+rVV10", "program": "Our DFT code for the forces and phonopy 4.13 for the interpolation, with our own scripts for the force constants and sums", "known_error": "In our tests of r²SCAN, 11 of 136 crystals with a measured structure had an imaginary mode, and in 7 crystals whose lowest mode was at 20i to 73i cm⁻¹, VASP's lay within 9 cm⁻¹ of it."}, "notes": ["The force constants are from frozen waves at 8 distinct wavevectors, on a superlattice that is at least 10 Å across.", "Its magnetic state has less symmetry than its space group, as has any distortion that comes with it, which can split modes, and where it makes two kinds of one named point, the softer is listed.", "The LO–TO splitting is from Born charges and ε∞ found by perturbation theory in our DFT code with PBEsol+U, on the crystal as relaxed in PBEsol+U, with a U of 3.5 eV on Fe, so the longitudinal modes and the highest frequency are less sure than the rest.", "The optical frequencies at Γ are without the shift of the longitudinal modes.", "The zone's boundary is listed only where a wave doubles the cell.", "The dispersion's lines are in the reciprocal axes of the conventional cell, and run from Γ up to the wave that doubles the primitive cell. A point with * is interpolated, which is least sure for the lowest branches, and can make a real mode imaginary. At ζ = 0 the longitudinal modes have their shift for that direction. The moments make some equivalent directions unlike. Each line is only one of those, and its indices don't say which. Only the lowest and the highest modes are listed, and … stands for the rest.", "A negative frequency is an imaginary one.", "Wavevectors q are in the reciprocal axes of the conventional cell.", "The remaining notes are on the crystal's structure and ground state.", "In our tests on oxides, the gap in r²SCAN with a U missed measured ones by 0.5 eV on average, and was about as often too wide as too narrow.", "r²SCAN+U+rVV10 can choose the wrong magnetic order, or give one to a crystal that really has none."], "caution": "Some of these results are doubtful; see the notes after them.", "structure": {"cell": {"a": 7.945, "b": 5.239, "c": 12.054, "beta": 104.55}, "sites": [["N", "2e", 0.1409, 0.25, 0.4289], ["N", "2e", 0.3746, 0.25, 0.0767], ["N", "2e", 0.7685, 0.25, 0.7568], ["H", "2e", 0.2307, 0.25, 0.3788], ["H", "2e", 0.2656, 0.25, 0.1093], ["H", "2e", 0.3358, 0.25, 0.9889], ["H", "2e", 0.6542, 0.25, 0.7832], ["H", "2e", 0.7402, 0.25, 0.6699], ["H", "2e", 1.0169, 0.25, 0.3791], ["H", "4f", 0.1619, 0.0947, 0.4823], ["H", "4f", 0.1612, 0.5876, 0.214], ["H", "4f", 0.446, 0.0887, 0.1058], ["Fe", "2e", 0.2452, 0.25, 0.7399], ["P", "2e", 0.5968, 0.25, 0.3773], ["P", "2e", 0.8835, 0.25, 0.1232], ["O", "2e", 0.0775, 0.25, 0.1693], ["O", "2e", 0.4092, 0.25, 0.3165], ["O", "4f", 0.2069, 0.5095, 0.8532], ["O", "4f", 0.2996, 0.5123, 0.6342], ["F", "2e", 0.0144, 0.25, 0.6458], ["F", "2e", 0.4864, 0.25, 0.8395], ["F", "2e", 0.6051, 0.25, 0.5114], ["F", "2e", 0.8491, 0.25, -0.0122]], "relaxed_in": "r²SCAN+U+rVV10 (U = 2.5 eV on Fe)", "starting_structure": "a calculated one from the Materials Cloud three-dimensional crystals database, as copied in the data set Massive Atomic Diversity"}, "values": {"has_imaginary_modes": true, "most_imaginary_frequency_cm-1": -290, "most_imaginary_at": "Γ", "highest_frequency_cm-1": 3553, "optical_frequencies_at_gamma_cm-1": [-290, -282, -83, -78, 43, 44, 50, 58, 60, 67, 77, 79, 85, 103, 107, 110, 120, 125, 129, 135, 140, 144, 152, 153, 156, 157, 162, 164, 167, 170, 181, 182, 188, 190, 192, 198, 201, 206, 209, 209, 211, 213, 215, 224, 228, 235, 239, 245, 250, 250, 265, 289, 311, 317, 323, 323, 323, 337, 343, 345, 350, 352, 376, 383, 385, 386, 387, 388, 388, 391, 395, 401, 401, 409, 410, 417, 418, 423, 424, 486, 487, 509, 511, 514, 522, 527, 527, 540, 542, 543, 544, 552, 566, 569, 571, 766, 771, 807, 822, 1043, 1056, 1063, 1067, 1073, 1076, 1102, 1104, 1170, 1171, 1228, 1237, 1402, 1406, 1434, 1434, 1440, 1440, 1450, 1456, 1478, 1479, 1481, 1492, 1492, 1497, 1498, 1509, 1515, 1517, 1691, 1699, 1703, 1710, 1713, 1713, 1717, 1731, 1737, 1737, 1774, 1781, 3036, 3037, 3139, 3141, 3153, 3159, 3270, 3272, 3274, 3274, 3301, 3302, 3319, 3319, 3363, 3374, 3385, 3386, 3405, 3422, 3534, 3536, 3542, 3544], "highest_longitudinal_frequency_at_gamma_cm-1": 3553, "frequencies_at_zone_boundary_cm-1": {"q = (0, 0, 1/2)": [-290, -282, -83, -77, 26, 28, 33, 33, 54, 56, 56, 58, 70, 75, 86, 86, 88, 102, 111, 113, 125, 130, 136, 140, 145, 152, 154, 154, 158, 161, 166, 167, 168, 181, 183, 184, 190, 191, 201, 202, 205, 207, 209, 213, 214, 220, 221, 235, 242, 244, 245, 251, 262, 268, 307, 310, 317, 323, 326, 335, 337, 340, 349, 353, 355, 376, 384, 385, 385, 387, 387, 389, 395, 396, 401, 401, 410, 410, 417, 418, 424, 424, 487, 490, 511, 514, 518, 520, 527, 528, 540, 543, 545, 545, 566, 568, 568, 570, 771, 793, 807, 834, 1054, 1058, 1062, 1071, 1073, 1076, 1102, 1103, 1171, 1171, 1230, 1237, 1402, 1406, 1432, 1436, 1442, 1443, 1448, 1459, 1479, 1481, 1483, 1489, 1497, 1498, 1501, 1508, 1517, 1521, 1691, 1702, 1704, 1705, 1711, 1712, 1728, 1731, 1731, 1737, 1775, 1781, 3036, 3040, 3139, 3142, 3156, 3160, 3270, 3272, 3274, 3274, 3302, 3302, 3319, 3319, 3363, 3381, 3385, 3386, 3405, 3430, 3534, 3536, 3542, 3552], "q = (1/2, 0, 0)": [-289, -283, -82, -78, 38, 40, 40, 59, 60, 64, 71, 73, 83, 84, 87, 87, 89, 96, 108, 109, 110, 115, 129, 146, 147, 150, 154, 155, 161, 162, 163, 178, 179, 188, 188, 191, 197, 197, 198, 203, 204, 207, 209, 213, 220, 227, 229, 238, 242, 245, 246, 250, 252, 253, 304, 310, 316, 318, 321, 323, 329, 338, 354, 358, 364, 366, 380, 383, 388, 390, 393, 394, 396, 397, 398, 400, 414, 417, 418, 424, 426, 429, 490, 500, 509, 510, 511, 513, 529, 530, 539, 541, 544, 545, 559, 566, 566, 569, 766, 771, 810, 810, 1047, 1052, 1061, 1064, 1074, 1076, 1102, 1103, 1189, 1212, 1227, 1261, 1401, 1407, 1432, 1438, 1441, 1442, 1450, 1458, 1478, 1482, 1484, 1489, 1497, 1498, 1504, 1505, 1512, 1518, 1690, 1700, 1703, 1704, 1709, 1716, 1728, 1731, 1732, 1735, 1775, 1780, 3035, 3056, 3138, 3141, 3164, 3172, 3270, 3274, 3274, 3276, 3309, 3313, 3319, 3319, 3367, 3370, 3386, 3386, 3406, 3422, 3534, 3538, 3542, 3544], "q = (1/2, 0, 1/2)": [-289, -283, -83, -77, 36, 42, 43, 54, 63, 67, 68, 75, 77, 84, 84, 85, 89, 96, 104, 108, 118, 122, 132, 146, 148, 148, 151, 157, 162, 162, 164, 173, 175, 188, 189, 192, 197, 198, 199, 202, 203, 210, 211, 212, 219, 224, 232, 234, 243, 246, 248, 248, 253, 254, 304, 306, 317, 317, 323, 327, 329, 338, 355, 356, 365, 368, 379, 382, 384, 393, 394, 396, 396, 396, 397, 402, 412, 417, 418, 424, 428, 428, 491, 497, 506, 509, 510, 519, 530, 531, 540, 541, 542, 546, 550, 567, 569, 570, 769, 772, 809, 811, 1045, 1058, 1059, 1063, 1074, 1076, 1102, 1103, 1192, 1208, 1230, 1255, 1401, 1407, 1434, 1438, 1441, 1442, 1452, 1459, 1478, 1480, 1482, 1493, 1497, 1498, 1501, 1502, 1517, 1517, 1691, 1698, 1700, 1709, 1714, 1715, 1718, 1731, 1735, 1736, 1774, 1780, 3034, 3057, 3138, 3141, 3159, 3180, 3270, 3274, 3274, 3275, 3310, 3313, 3319, 3319, 3368, 3370, 3386, 3386, 3406, 3420, 3534, 3538, 3542, 3545], "q = (0, 1/2, 1/2)": [-277, -276, 47, 47, 58, 59, 72, 72, 90, 90, 94, 94, 106, 106, 116, 116, 124, 124, 135, 135, 141, 141, 149, 149, 155, 155, 160, 160, 173, 173, 179, 179, 183, 183, 198, 198, 201, 201, 205, 205, 210, 210, 218, 218, 225, 225, 228, 228, 232, 232, 238, 238, 253, 253, 292, 292, 317, 317, 330, 330, 338, 338, 348, 348, 354, 354, 371, 371, 378, 378, 383, 383, 405, 405, 405, 405, 418, 418, 423, 423, 459, 460, 488, 488, 494, 494, 507, 507, 525, 525, 536, 536, 547, 547, 561, 561, 577, 577, 765, 765, 804, 804, 1036, 1036, 1043, 1043, 1111, 1111, 1157, 1157, 1202, 1202, 1212, 1212, 1412, 1412, 1431, 1431, 1437, 1437, 1451, 1451, 1480, 1480, 1483, 1483, 1486, 1486, 1515, 1515, 1521, 1521, 1691, 1691, 1712, 1712, 1717, 1717, 1727, 1727, 1747, 1747, 1760, 1760, 3034, 3034, 3141, 3141, 3151, 3151, 3247, 3247, 3277, 3277, 3320, 3320, 3354, 3354, 3364, 3364, 3393, 3393, 3406, 3406, 3535, 3535, 3540, 3540], "q = (0, 1/2, 0)": [-277, -276, 42, 43, 59, 59, 71, 71, 89, 89, 96, 96, 108, 108, 115, 115, 125, 125, 142, 142, 144, 144, 148, 148, 152, 152, 156, 156, 171, 171, 179, 180, 184, 184, 200, 200, 203, 203, 205, 205, 206, 206, 216, 216, 223, 223, 228, 228, 233, 233, 238, 238, 254, 254, 293, 293, 318, 318, 330, 330, 339, 339, 346, 347, 354, 354, 370, 370, 378, 378, 384, 384, 404, 404, 406, 406, 418, 418, 422, 422, 459, 460, 488, 488, 494, 494, 508, 508, 524, 524, 536, 536, 546, 546, 561, 561, 577, 577, 764, 764, 805, 805, 1036, 1036, 1043, 1043, 1110, 1110, 1156, 1156, 1202, 1202, 1212, 1212, 1412, 1412, 1431, 1431, 1438, 1438, 1450, 1450, 1480, 1480, 1482, 1483, 1486, 1486, 1516, 1516, 1521, 1521, 1691, 1691, 1712, 1712, 1717, 1717, 1726, 1726, 1747, 1747, 1760, 1760, 3034, 3034, 3141, 3141, 3151, 3151, 3247, 3247, 3277, 3277, 3320, 3320, 3354, 3354, 3364, 3364, 3393, 3393, 3406, 3406, 3535, 3535, 3540, 3540], "q = (1/2, 1/2, 0)": [-276, -276, 38, 38, 47, 47, 55, 55, 68, 68, 75, 75, 93, 93, 106, 106, 133, 133, 136, 136, 149, 149, 153, 153, 159, 159, 166, 166, 174, 174, 184, 184, 189, 189, 198, 198, 202, 202, 205, 205, 216, 216, 220, 220, 222, 222, 236, 236, 240, 240, 249, 249, 261, 261, 281, 281, 305, 305, 328, 328, 331, 331, 346, 346, 357, 357, 366, 366, 378, 378, 391, 391, 404, 404, 405, 405, 420, 420, 426, 426, 462, 463, 490, 490, 493, 493, 507, 507, 526, 526, 537, 537, 542, 542, 558, 558, 577, 577, 764, 764, 804, 804, 1037, 1037, 1043, 1043, 1110, 1110, 1158, 1158, 1197, 1197, 1216, 1216, 1412, 1412, 1431, 1431, 1436, 1436, 1451, 1451, 1479, 1479, 1483, 1483, 1487, 1487, 1516, 1516, 1520, 1520, 1691, 1691, 1714, 1714, 1717, 1717, 1727, 1727, 1746, 1746, 1760, 1760, 3036, 3036, 3143, 3143, 3153, 3153, 3246, 3246, 3277, 3277, 3320, 3320, 3354, 3354, 3364, 3364, 3392, 3392, 3406, 3406, 3535, 3535, 3540, 3540], "q = (1/2, 1/2, 1/2)": [-276, -276, 34, 34, 46, 46, 60, 60, 69, 69, 77, 77, 90, 90, 108, 108, 130, 130, 137, 137, 149, 149, 155, 155, 158, 158, 167, 167, 172, 172, 187, 187, 188, 188, 197, 197, 202, 202, 204, 204, 208, 208, 224, 224, 230, 230, 232, 232, 243, 244, 247, 247, 262, 262, 280, 280, 308, 308, 326, 326, 332, 332, 346, 346, 357, 357, 366, 366, 378, 379, 391, 391, 403, 403, 406, 406, 420, 420, 425, 425, 462, 463, 490, 490, 492, 492, 506, 506, 526, 526, 537, 537, 542, 542, 558, 558, 577, 577, 765, 765, 804, 804, 1037, 1037, 1043, 1043, 1110, 1110, 1159, 1159, 1200, 1200, 1213, 1213, 1412, 1412, 1429, 1430, 1437, 1437, 1450, 1450, 1481, 1481, 1482, 1482, 1487, 1487, 1515, 1515, 1520, 1520, 1691, 1691, 1714, 1714, 1716, 1716, 1726, 1726, 1746, 1746, 1760, 1760, 3036, 3036, 3143, 3143, 3153, 3153, 3246, 3246, 3277, 3277, 3320, 3320, 3354, 3354, 3364, 3365, 3392, 3393, 3406, 3406, 3535, 3535, 3540, 3540]}, "dispersion_cm-1": {"(ζ, 0, 0)": {"ζ = 0": [-290, -282, -83, -78, 0, 0, 0, 43, 44, 50, 58, 60, 67, 77, 80, 85, 103, "…", 3426, 3534, 3538, 3542, 3546], "ζ = 1/4*": [-289, -282, -82, -78, 25, 27, 42, 47, 55, 58, 69, 70, 75, 78, 82, "…", 3424, 3534, 3538, 3542, 3546], "ζ = 1/2": [-289, -283, -82, -78, 38, 40, 40, 59, 60, 64, 71, 73, 83, 84, 87, "…", 3422, 3534, 3538, 3542, 3545]}, "(0, ζ, 0)": {"ζ = 0": [-287, -282, -83, -77, 0, 0, 0, 43, 44, 50, 58, 60, 67, 77, 79, 85, 103, "…", 3422, 3534, 3536, 3542, 3544], "ζ = 1/4*": [-282, -279, 18, 25, 35, 44, 55, 58, 80, 81, 85, 87, 96, 98, 99, "…", 3416, 3534, 3536, 3541, 3542], "ζ = 1/2": [-277, -276, 42, 43, 59, 59, 71, 71, 89, 89, 96, 96, 108, 108, 115, 115, 125, 125, 142, 142, "…", 3406, 3535, 3535, 3540, 3540]}, "(0, 0, ζ)": {"ζ = 0": [-290, -282, -83, -78, 0, 0, 0, 43, 44, 50, 58, 60, 67, 77, 79, 85, 103, "…", 3432, 3534, 3536, 3542, 3552], "ζ = 1/4*": [-290, -282, -83, -77, 15, 15, 36, 40, 41, 52, 57, 58, 69, 75, 80, "…", 3431, 3534, 3536, 3542, 3552], "ζ = 1/2": [-290, -282, -83, -77, 26, 28, 33, 33, 54, 56, 56, 58, 70, 75, 85, 86, "…", 3430, 3534, 3536, 3542, 3552]}}, "density_of_states": {"bin_width_cm-1": 200, "percent_of_modes": [21, 21, 15, 1, 1, 6, 1, 11, 7, 0, 0, 0, 0, 0, 0, 4, 7, 4], "percent_imaginary": 1.7}, "mean_frequency_cm-1": null, "zero_point_energy_meV_per_atom": null, "vibrational_entropy_J_per_K_mol_atoms": null, "isochoric_heat_capacity_J_per_K_mol_atoms": null}, "ground_state": {"method": "r²SCAN+U+rVV10", "program": "our DFT code", "energy_above_hull_meV_per_atom": 0, "magnetic_order": "antiferromagnetic"}, "notes_on_the_results": {"notes": ["There are imaginary modes at 8 of the 8 wavevectors that were calculated. The lowest calculated mode is 290i cm⁻¹ at Γ. It has 98% of its kinetic energy on H. H moves furthest. So the crystal would distort at 0 K, unless zero-point motion prevents it. Heat can make such a structure stable, which harmonic phonons can't show.", "The sums over the modes don't count as values, since they need every mode to be real. With every imaginary mode, which is 1.7% of all, taken as a real one of the same size, the sums over the zone give a mean frequency of 1017 cm⁻¹, a zero-point energy of 189.2 meV per atom, and at 298 K an entropy of 14.4 and a heat capacity of 12.8 J/(K·mol of atoms). The lowest gap in the spectrum runs from 463 to 485 cm⁻¹.", "The forces are those of its calculated antiferromagnetic order at 0 K.", "The remaining notes are on the crystal's structure and ground state.", "The crystal's relaxation moved far from the starting structure."]}, "run_times": {"this_property": ["Our DFT code, r²SCAN+U+rVV10 single point, 757 runs (spin-polarised): from 13 s (112 atoms, 16 k-points) to 5.8 min (224 atoms, 8 k-points) on 16 vCPUs, summing to 20 h.", "Our DFT code, PBEsol+U single point (112 atoms, 15 k-points, spin-polarised): 17 s on 16 vCPUs (Intel Xeon).", "Our DFT code, PBEsol+U relaxation, 2 runs (112 atoms, spin-polarised): 95 s (15 k-points, 11 steps) and 1.8 min (48 k-points, 2 steps) on 16 vCPUs (Intel Xeon).", "Our DFT code, PBEsol+U single point with band energies, 2 runs (112 atoms, 48 k-points, spin-polarised): 91 s (bands at 7 k-points) and 3.7 min (bands at 82 k-points) on 16 vCPUs (Intel Xeon).", "Our DFT code, PBEsol+U DFPT permittivity and Born charges with their ground state (112 atoms, 18 k-points, further k-points of its own for the field's response, spin-polarised): 1.9 min on 16 vCPUs (AMD EPYC).", "phonopy, phonon spectrum and thermal properties from given force constants (56 atoms): 38 s on 4 vCPUs (AMD EPYC).", "phonopy, phonon density of states from given force constants (56 atoms): 9 s on 4 vCPUs (AMD EPYC).", "phonopy, phonon dispersion from given force constants (56 atoms): 4 s on 4 vCPUs (AMD EPYC).", "Together these used 319 vCPU-hours."]}}